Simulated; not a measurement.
{"formula": "Cs2K(CO3)2", "space_group": "C2/m", "property": "plasma frequency and Fermi velocity", "method": {"name": "r²SCAN", "program": "The DFT code and BoltzTraP2 26.3.1", "known_error": "In our tests on 28 metals, its plasma frequencies missed the measured ones by 13% in the median and were mostly too high, most of all in the magnets Fe and FeSn, at 1.7 and 2.6 times the measured."}, "notes": ["BoltzTraP2 interpolated the bands from 784 irreducible k-points. The sums over the Fermi surface are at 300 K, without spin–orbit coupling. The plasma frequency is Drude's, unscreened. All electrons are taken to have one mean free path λ, which isn't calculated. Correlations that make electrons heavier are left out.", "These are the figures of the magnetic order that is given, and can change much with that order.", "The remaining notes are on the crystal's structure and ground state.", "r²SCAN can give a metal moments that are too large, or that the real one lacks, and can choose the wrong order."], "caution": "The crystal's structure or ground state is in some doubt; see the notes after the results.", "values": {"plasma_frequency_eV": 0.44, "rms_fermi_velocity_1e5_m_per_s": 0.37, "resistivity_times_mean_free_path_1e-16_ohm_m2": 97.1, "lowest_plasma_frequency_eV": 0.32, "highest_plasma_frequency_eV": 0.53, "resistivity_times_mean_free_path_along_best_axis_1e-16_ohm_m2": 68.2, "resistivity_times_mean_free_path_along_worst_axis_1e-16_ohm_m2": 174, "spin_polarisation_of_current_percent": -100}, "structure": {"cell": {"a": 10.703, "b": 6.035, "c": 7.19, "beta": 120.7}, "sites": [["Cs", "4i", 0.2155, 0, 0.6711], ["K", "2a", 0, 0, 0], ["C", "4i", 0.4229, 0, 0.2385], ["O", "4i", 0.2938, 0, 0.2062], ["O", "8j", 0.0129, 0.3162, 0.7476]], "relaxed_in": "r²SCAN", "starting_structure": "a calculated one from the Alexandria database"}, "ground_state": {"method": "r²SCAN", "program": "dft", "energy_above_hull_meV_per_atom": 17, "magnetic_order": "ferromagnetic", "kind_of_order_is_decided_in_this_method": false}, "notes_on_the_results": {"notes": ["The plasma frequency is 0.53 eV along b, 0.44 at 12° from a and 0.32 at 12° from the normal to the ab plane, with a root mean square of 0.44.", "The resistivity times λ is 68.2 × 10⁻¹⁶ Ω m² along b, 95.7 at 11° from a and 174 at 11° from the normal to the ab plane, with a harmonic mean of 97.1.", "The mean plasma frequency is 0.00 eV for the majority spin and 0.44 eV for the minority spin, which add in squares. In these sums the two spins have 0.00 and 1.00 states per eV and atom. With one relaxation time, the current's spin polarisation is 100%, in favour of the minority spin.", "The remaining notes are on the crystal's structure and ground state.", "The magnetic order is undecided, since a rougher run with opposed spins, which are slight within the atomic spheres, ended near or below parallel spins and wasn't followed up.", "The ground state's Fermi level lies less than 0.1 eV above a gap of about 0.6 eV, with 1 electron between them for every 11 atoms, and about 0.1 eV below a gap of about 5.0 eV, with 1 hole between them for every 11 atoms. The crystal's carriers and moments are those of holes in its anions' p bands. A functional without exact exchange spreads such holes too far, and so can a hybrid on the same symmetric structure. A real crystal would probably trap them, on single anions or in bonds between two, and not be a magnetic metal."]}, "run_times": {"this_property": ["r²SCAN single point with band energies, 5 runs (11 atoms, 448 k-points, spin-polarised): from 35 s (bands at 116 k-points) to 56 s (bands at 784 k-points) on 16 vCPUs (Intel Xeon), summing to 3.6 min.", "BoltzTraP2, band interpolation and Boltzmann transport, 3 runs (11 atoms, 2 bands): from 2 s (116 irreducible k-points) to 4 s (784 irreducible k-points) on 4 vCPUs (AMD EPYC), summing to 9 s.", "Together these used 58 vCPU-minutes."]}}